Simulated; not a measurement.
{"formula": "ZrNi4Pd", "space_group": "F-43m", "property": "magnetic ground state among collinear orders", "method": {"name": "r²SCAN", "program": "dft", "known_error": "On metals of V to Ni other than oxides and halides in our tests, it told rightly whether a magnet has a net moment or is an antiferromagnet in 82 of 96, made strong magnets' net moments 14% too large on average, and gave moments to 13 of 22 that have no magnetic order. Its competing phases and elements may have used any of our builds. Put on one zero, their energies agreed within 0.13 meV per atom in nine of ten, but about one magnetic run in fifty ended in another state."}, "notes": ["The moments are spins alone, and a site's is that within a sphere whose radius is about 0.4 of its atom's shortest bond.", "Moments that are too large can reverse the polarisation's sign, as they do in iron.", "In our tests r²SCAN made most magnetic metals' net moments too large, a few by over half. A weak moment can be several times too large, and even a large one may not be real."], "caution": "Some of these results are doubtful; see the notes after them.", "values": {"magnetic_order": "ferromagnetic", "kind_of_order_is_decided_in_this_method": true, "net_moment_μB_per_formula_unit": 1.24, "magnetisation_T": 0.19, "site_moments_μB": {"Zr": -0.1, "Ni": 0.38, "Pd": 0.04}, "spin_polarisation_at_fermi_level_percent": -59, "list_of_orders": [{"order": "parallel spins", "energy_meV_per_magnetic_atom": 0}, {"order": "no moments", "energy_meV_per_magnetic_atom": 5.1}]}, "structure": {"cell": {"a": 6.736}, "sites": [["Zr", "4a", 0, 0, 0], ["Ni", "16e", 0.6242, 0.6242, 0.6242], ["Pd", "4c", 0.25, 0.25, 0.25]], "relaxed_in": "r²SCAN", "starting_structure": "a calculated one from the Open Quantum Materials Database"}, "ground_state": {"method": "r²SCAN", "program": "dft", "energy_above_hull_meV_per_atom": 0}, "notes_on_the_results": {"notes": ["By their coarse meshes of k-points, the list's energies can be several meV off.", "The polarisation is averaged over about 0.1 eV, and is negative since it favours the minority spin.", "DFT often gives a metal weak moments that the real one lacks, so this one's may not be real.", "This is the lowest state found from eight collinear starts. The list's distances and energies, per Ni, are from rougher runs with fewer k-points, on the structure relaxed from parallel spins. With the two compared states relaxed and with the full k-points, the best other state lies 5.1 meV per Ni higher."]}}